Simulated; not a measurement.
{"formula": "NaSr2SbO", "space_group": "P4/mmm", "property": "refractive index and optical absorption", "method": {"name": "r²SCAN+rVV10 by independent particles, moved to HSE06's gap, without excitons, local fields, phonons or spin–orbit coupling", "program": "dft", "known_error": "In our tests on 54 crystals with direct gaps over 1.2 eV, it missed the refractive index measured below the gap by 3% on average, while Abbe numbers were about a quarter too high, and absorption near the edge was often only half the measured."}, "notes": ["If p, d or f levels of Sb form a band edge, spin–orbit coupling mixes them, which can shrink the spread between polarisations.", "The remaining notes are on the crystal's structure and ground state.", "Without spin–orbit coupling, a narrow gap in r²SCAN+rVV10 of a compound of Sb, Te, Hg or Tl can be too wide as well as too narrow.", "With spin–orbit coupling a gap in r²SCAN+rVV10 is usually too narrow, so it needn't be nearer the real one than the gap without."], "caution": "Some of these results are doubtful; see the notes after them.", "structure": {"cell": {"a": 5.06, "c": 4.749}, "sites": [["Na", "1a", 0, 0, 0], ["Sr", "2e", 0, 0.5, 0.5], ["Sb", "1c", 0.5, 0.5, 0], ["O", "1b", 0, 0, 0.5]], "relaxed_in": "r²SCAN+rVV10", "starting_structure": "a calculated one from the Alexandria database"}, "values": {"refractive_index_at_long_wavelengths": 2.63, "electronic_permittivity": 6.89, "refractive_index_at_589_nm": 2.82, "refractive_index_at_589_nm_by_polarisation": {"across c": 2.87, "along c": 2.75}, "birefringence_at_long_wavelengths": 0.199, "birefringence_at_589_nm": 0.122, "abbe_number": null, "onset_of_direct_absorption_at_1_per_μm_eV": 1.07, "onset_above_band_gap_eV": 0.08, "onset_of_direct_absorption_at_10_per_μm_eV": 2.44, "direct_absorption_at_589_nm_per_μm": 7.4, "efficiency_of_an_ideal_solar_cell_0.5_μm_thick_by_direct_absorption_percent": 28.5}, "ground_state": {"method": "r²SCAN+rVV10", "program": "dft", "energy_above_hull_meV_per_atom": 14, "magnetic_order": "none"}, "notes_on_the_results": {"notes": ["Every transition is moved up by 0.25 eV, which makes the least direct gap 0.99 eV, as in HSE06. That is also its band gap.", "The transition across r²SCAN+rVV10's least direct gap, at Γ, is allowed: its Kane energy 2|p|²/m is 1.96 eV, as a mean over polarisations (0.00 across c and 5.9 along c).", "Some polarisation reaches 1 per μm at 1.00 eV, and at 1.39 eV all of them do, a spread of 0.39 eV. By axis, it is first reached at 1.39 eV across c and 1.00 eV along c.", "Up to 8 eV, the mean ε₂, smoothed by 0.1 eV, has a peak of 12 at 4.3 eV.", "Light of 589 nm lies above the direct gap, so the index there is the real part of a complex one, which we haven't tested and which can change fast with the wavelength. The mean index rises by 0.1104 from 656 to 486 nm, for an Abbe number of 16.5, which doesn't count, since the crystal absorbs at or near those wavelengths.", "Sunlight (AM1.5G) offers 48.9 mA/cm² above the band gap of 0.99 eV, of which a film 500 nm thick on a mirror, with no reflection at its front, absorbs 44.3. With only the radiative loss of a perfect absorber with that gap, a film's efficiency would be 28.5%.", "Spin–orbit coupling, which is left out, narrows the least direct gap by 0.12 eV, and may move the onsets by as much.", "The onsets share the error of HSE06's gap. In our tests on 27 semiconductors to which it gave under 1 eV, HSE06 missed the measured gap by 0.2 eV on average."]}, "run_times": {"this_property": ["HSE06 single point (5 atoms, 128 k-points): 9 s on 16 vCPUs (Intel Xeon).", "r²SCAN+rVV10 single point with independent-particle optics (5 atoms, 250 k-points, 58 bands, k·p interpolation between the k-points): 26 s on 4 vCPUs (Intel Xeon).", "r²SCAN+rVV10 single point with independent-particle optics (5 atoms, 250 k-points, 1 k-point for the optics, 19 empty bands): 12 s on 4 vCPUs (Intel Xeon).", "Together these used 4.9 vCPU-minutes."]}}